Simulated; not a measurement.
{"formula": "In3AlN4", "space_group": "Cm", "property": "barrier to an ion's migration", "of": {"ion": "N", "charge": -3, "mechanism": "vacancy", "path": "the easiest"}, "method": {"name": "r²SCAN in a supercell, on paths from nudged elastic bands in the learned potential PET-MAD", "program": "The DFT code, with UPET 0.3.1 and ASE 3.30 for the paths", "known_error": "Ions with a charge of over 2, whose supercells err more, weren't tested against measurements, but plain r²SCAN missed 15 measured barriers of other vacancies by 0.12 eV on average."}, "structure": {"cell": {"a": 12.596, "b": 3.421, "c": 5.952, "beta": 117.86}, "sites": [["In", "2a", 0, 0, 0], ["In", "2a", 0.2424, 0, 0.9055], ["In", "2a", 0.4867, 0, 0.4897], ["Al", "2a", 0.7442, 0, 0.4169], ["N", "2a", 0.1964, 0, 0.2227], ["N", "2a", 0.4326, 0, 0.0973], ["N", "2a", 0.6818, 0, 0.6555], ["N", "2a", 0.9157, 0, 0.5901]], "relaxed_in": "r²SCAN", "starting_structure": "an ordered model of a disordered alloy, made by putting other elements into a structure from the Materials Project or the Crystallography Open Database and relaxing it with the learned potential PET-OMat"}, "values": {"barrier_eV": null}, "ground_state": {"method": "r²SCAN", "program": "dft", "energy_above_hull_meV_per_atom": 69, "magnetic_order": "none"}, "notes_on_the_results": {"notes": ["No barrier is given, since with the charge of N as a simple ion, the vacancy's supercell has no gap left, so either that isn't its charge or the supercell is too small.", "The search ran in the learned potential PET-MAD, in a supercell of 64 atoms that repeats every 9.1 Å, with the crystal's lattice held. The vacancy is made by removing N³⁻, against a uniform background charge. A real vacancy may take a lower charge than that.", "As the potential relaxes it in this supercell, without DFT, the vacancy is lowest at N2. It is 0.76 eV higher at N4, 0.92 eV higher at N3 and 1.36 eV higher at N1.", "Energies are counted from the vacancy's lowest form, and the potential's values, in the same supercell, are in brackets. Those come from structures that the potential relaxed and DFT didn't. The vacancy's hop calculated in r²SCAN is one from N2 to N2, of 3.42 Å along b, with its saddle at 1.48 eV (3.04).", "The potential's own energies, on structures that it relaxed and DFT didn't, give 3.04 eV in this supercell. Taken as they stand, DFT's give a path along b at 1.48 eV. That figure fails a check, so it may be far off, and doesn't count as a value.", "In the supercell the potential has 3.04 eV for the saddle that limits its own easiest path, and on the same structures, with no atom moved, a second potential, PET-OMat, has 2.30 eV.", "The remaining notes are on the crystal's structure and ground state.", "At its size, the gap in r²SCAN is typically 20 to 40% too narrow, by our tests, and can be under half the real one."]}, "run_times": {"this_property": ["The learned potential PET-MAD, relaxations and nudged elastic bands for a vacancy's hops (63 atoms, at least 15 paths, minima and saddles relaxed again with 319 atoms): 12 min on 16 vCPUs (Intel Xeon).", "The learned potential PET-MAD, finite-difference Hessian to precondition DFT's steps, 2 runs (63 atoms): 30 to 31 s each on 4 vCPUs (Intel Xeon).", "r²SCAN single point, 15 runs (63 atoms, 9 k-points, charged cell): 10 to 26 s each on 16 vCPUs, summing to 3.8 min.", "Together these used 4.4 vCPU-hours."]}}